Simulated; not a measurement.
{"material": "amorphous B₄₃H₃₀N₂₇ at 2.489 g/cm³", "family": "covalent amorphous films", "design": {"base": "B", "second": "N", "second_percent": 27, "third": "H", "third_percent": 30, "fourth": null, "fourth_percent": 0, "packing": 93}, "nominal_atomic_percent": {"B": 43.0, "H": 30.0, "N": 27.0}, "method": "One cell of this glass, which learned potentials quenched from the melt and DFT then relaxed. One cell's values scatter about the glass's. Springs hindered gas molecules from forming while it was hot, and where there is Si they also hinder any O from bonding to C or H. The density is an input. So fast a quench leaves far more dangling bonds than a real film has, and the composition may really crystallise or unmix. VASP then calculated the cells in r²SCAN+rVV10 at one k-point, without spin. A cell counts as relaxed if no force is over 0.15 eV/Å. A learned potential proposes how the ions follow a strain or a field, and directions in which it slides are pinned. That can leave one cell's modulus a fifth too high. The moduli are Voigt's averages, an upper bound. Neighbours are counted within 0.4 Å of the sum of their covalent radii but not across four-membered rings, and their means are over the atoms other than hydrogen. The mean bond length averages each kind of bond's median, and leaves out bonds to hydrogen. The formation energy is from the elements' crystals and molecules, whose runs had their own cutoff and k-meshes, with no correction. The electrons' responses are plain r²SCAN's. The spectrum is of independent electrons on a finer mesh, with the empty bands raised by HSE06's shift. The index is at 633 nm, from ε∞ in a finite field, with that spectrum's dispersion. A defect's absorption can pull a cell's index below √ε∞.", "check_against_measurements": {"summary": "Against measurements on deposited films, at their measured densities, this method's mean error, and its root-mean-square error in a change, were: Young's modulus 15% high and 31% (9 cases, and 4 with no value); index 31% high and 76% (10 cases, and 7 with no value); dielectric constant κ 4% low and 23% (13 cases, and 1 with no value). Over amorphous materials of all sorts, they were 1% high and 2% for 50 bond lengths, and 1% high and 13% for 53 coordination numbers. The index did no better than predicting no change. No formation energy or thermal conductivity was compared.", "properties": {"Young's modulus": {"bar": "missed, with an error in a change of 31%, against a bar of 22% and 143% for predicting no change", "least_change_taken_as_resolved": "37%"}, "dielectric constant κ": {"bar": "missed, with an error in a change of 23%, against a bar of 15% and 40% for predicting no change", "least_change_taken_as_resolved": "27%"}, "mean bond length": {"bar": "missed, with an error in a change of 2.7% among films, against a bar of 2% and 22% for predicting no change", "least_change_taken_as_resolved": "4%"}, "mean coordination number": {"bar": "missed, with an error in a change of 13% (15% among films), against a bar of 10% and 69% for predicting no change", "least_change_taken_as_resolved": "17%"}}, "failed": {"refractive index": "an error in a change of 76%, against a bar of 3.5% and 18% for predicting no change"}}, "atoms_in_the_cell": {"B": 55, "H": 38, "N": 35}, "density_g_per_cm3": 2.489, "youngs_modulus_gpa": 323.958, "mean_coordination": 4.156, "mean_bond_length_angstrom": 1.591, "formation_energy_ev_per_atom": -0.425, "pressure_gpa": 14.081, "static_dielectric_constant": 7.316, "refractive_index": 2.291, "bulk_modulus_gpa": 201.79, "shear_modulus_gpa": 131.431, "electronic_dielectric_constant": 4.967, "hse06_gap_between_levels_at_gamma_ev": 2.398, "failures": [], "structure_from_the_learned_potential": {"cubic_cell_side_angstrom": 9.083, "positions_angstrom": {"B": [[3.99, 1.079, 0.148], [7.511, 3.503, 3.101], [3.405, 5.253, 7.203], [2.506, 0.278, 7.283], [7.981, 8.185, 0.41], [7.976, 5.624, 0.521], [0.809, 3.919, 6.758], [1.116, 6.562, 5.538], [2.043, 1.587, 4.921], [6.975, 1.115, 3.607], [8.603, 6.462, 8.075], [0.658, 6.886, 1.657], [4.788, 5.576, 8.091], [9.001, 7.661, 4.93], [6.051, 2.315, 7.368], [5.941, 5.3, 4.537], [2.033, 5.393, 0.581], [0.47, 3.488, 1.315], [0.075, 5.192, 5.669], [4.839, 6.894, 5.889], [5.489, 2.9, 4.694], [6.329, 1.435, 8.9], [3.302, 6.262, 5.81], [1.887, 5.078, 7.968], [2.838, 7.033, 2.425], [1.432, 1.233, 0.41], [4.884, 8.596, 7.186], [3.553, 4.496, 5.5], [8.557, 2.848, 7.201], [0.684, 3.819, 4.952], [0.685, 0.95, 6.851], [4.682, 1.737, 6.568], [2.202, 6.578, 7.089], [6.313, 7.093, 1.377], [2.75, 5.682, 4.351], [1.04, 5.413, 4.186], [6.947, 0.906, 7.307], [0.654, 5.802, 7.093], [5.433, 0.222, 2.005], [2.633, 3.738, 7.057], [2.209, 4.128, 4.205], [6.323, 7.772, 3.833], [8.792, 8.461, 3.34], [7.687, 3.292, 8.785], [2.114, 3.131, 5.565], [3.98, 4.936, 2.071], [5.261, 3.38, 0.639], [6.572, 4.624, 2.348], [2.884, 3.239, 0.705], [0.29, 1.737, 3.036], [2.831, 0.442, 2.457], [2.767, 7.976, 0.325], [6.583, 7.434, 7.73], [7.916, 6.064, 3.133], [4.679, 0.605, 4.355]], "H": [[7.554, 5.676, 8.344], [7.04, 2.584, 1.517], [0.468, 0.783, 0.965], [5.732, 8.621, 0.15], [7.965, 8.837, 1.393], [4.729, 6.144, 0.041], [6.458, 0.927, 2.36], [3.12, 8.213, 3.991], [0.425, 8.065, 2.291], [4.921, 2.808, 7.466], [8.511, 8.778, 8.602], [2.18, 2.374, 3.058], [3.981, 8.857, 4.806], [8.632, 2.43, 8.493], [7.994, 5.366, 5.658], [4.481, 6.445, 3.509], [8.148, 1.504, 5.64], [1.157, 4.74, 1.272], [6.987, 4.306, 6.89], [4.357, 1.861, 2.641], [5.119, 3.356, 2.718], [8.923, 3.052, 4.693], [6.356, 5.681, 6.593], [7.939, 7.26, 7.391], [2.607, 3.693, 3.184], [0.375, 4.913, 2.436], [5.3, 4.342, 8.787], [3.079, 2.864, 7.677], [1.607, 8.61, 5.417], [1.241, 8.015, 8.076], [4.551, 8.129, 6.053], [4.545, 7.789, 7.965], [0.229, 4.467, 8.726], [3.897, 7.656, 0.44], [6.434, 0.01, 5.38], [0.699, 8.331, 4.142], [8.548, 8.411, 5.714], [7.391, 0.83, 8.722]], "N": [[1.582, 2.703, 0.781], [8.366, 1.422, 6.638], [5.317, 0.531, 0.52], [7.851, 7.399, 3.786], [5.675, 6.705, 4.68], [7.132, 3.429, 7.359], [7.046, 5.844, 1.658], [5.751, 6.296, 7.126], [3.643, 5.99, 3.061], [8.592, 4.255, 0.351], [6.668, 2.537, 3.905], [4.292, 0.87, 2.849], [1.422, 1.056, 7.979], [2.064, 6.841, 1.206], [8.875, 3.014, 2.534], [2.243, 7.897, 7.904], [5.762, 7.891, 2.389], [5.036, 4.245, 4.993], [0.295, 5.832, 2.858], [3.951, 0.746, 7.437], [2.673, 8.205, 3.085], [6.378, 8.716, 7.027], [6.584, 7.629, 0.076], [4.586, 1.851, 5.165], [6.644, 2.678, 0.578], [4.069, 2.514, 0.482], [7.135, 4.948, 3.769], [3.123, 4.614, 1.073], [1.821, 1.46, 3.342], [2.716, 0.403, 0.867], [6.161, 0.099, 4.382], [5.2, 4.121, 2.042], [1.77, 0.452, 5.827], [8.849, 6.847, 0.461], [8.411, 0.772, 3.387]]}}, "structure_relaxed_by_dft": {"cubic_cell_side_angstrom": 9.083, "positions_angstrom": {"B": [[3.973, 1.088, 0.166], [7.453, 3.477, 3.132], [3.417, 5.337, 7.274], [2.519, 0.288, 7.286], [7.992, 8.19, 0.411], [7.974, 5.613, 0.55], [0.802, 3.946, 6.726], [1.212, 6.562, 5.506], [2.469, 1.701, 4.965], [6.963, 1.111, 3.639], [8.631, 6.442, 8.091], [0.675, 6.861, 1.642], [4.819, 5.584, 8.154], [9.061, 7.662, 4.947], [6.024, 2.301, 7.24], [5.918, 5.266, 4.548], [2.016, 5.418, 0.57], [0.355, 3.363, 1.328], [0.074, 5.207, 5.668], [4.847, 6.865, 5.912], [5.344, 2.86, 4.679], [6.327, 1.434, 8.885], [3.268, 6.282, 5.806], [1.921, 5.106, 7.977], [2.839, 7.052, 2.415], [1.436, 1.231, 0.407], [4.894, 8.602, 7.209], [3.508, 4.516, 5.484], [8.554, 2.859, 7.151], [0.679, 3.835, 4.911], [0.739, 1.004, 6.823], [4.636, 1.693, 6.509], [2.202, 6.578, 7.138], [6.296, 7.068, 1.366], [2.724, 5.713, 4.368], [0.996, 5.391, 4.157], [7.004, 0.877, 7.339], [0.666, 5.777, 7.086], [5.456, 0.204, 1.999], [2.686, 3.79, 7.032], [2.149, 4.153, 4.154], [6.32, 7.749, 3.85], [8.772, 8.463, 3.351], [7.63, 3.328, 8.726], [2.156, 3.233, 5.566], [3.929, 4.926, 2.104], [5.204, 3.38, 0.658], [6.542, 4.584, 2.352], [2.84, 3.255, 0.735], [0.336, 1.745, 3.148], [2.822, 0.446, 2.463], [2.768, 7.997, 0.323], [6.605, 7.43, 7.752], [7.899, 6.05, 3.146], [4.671, 0.519, 4.311]], "H": [[7.573, 5.649, 8.349], [7.002, 2.68, 1.471], [0.47, 0.765, 0.958], [5.661, 8.654, 0.152], [7.985, 8.84, 1.403], [4.806, 6.145, 0.123], [6.496, 0.915, 2.344], [3.076, 8.21, 3.99], [0.418, 8.075, 2.315], [5.047, 2.704, 7.807], [8.544, 8.767, 8.597], [2.206, 2.398, 2.971], [4.03, 8.713, 4.741], [8.601, 2.448, 8.436], [7.994, 5.41, 5.656], [4.469, 6.438, 3.522], [8.176, 1.439, 5.617], [1.109, 4.889, 1.161], [6.97, 4.282, 6.771], [4.379, 1.824, 2.663], [5.084, 3.333, 2.729], [9.004, 2.969, 4.685], [6.402, 5.694, 6.625], [7.978, 7.222, 7.37], [2.547, 3.743, 3.128], [0.338, 4.914, 2.399], [5.265, 4.372, 8.765], [3.225, 2.915, 7.598], [1.718, 8.756, 5.35], [1.227, 8.062, 8.087], [4.539, 8.103, 6.074], [4.548, 7.804, 7.989], [0.226, 4.409, 8.749], [3.903, 7.675, 0.417], [6.421, 9.069, 5.411], [0.732, 8.307, 4.114], [8.597, 8.393, 5.753], [7.426, 0.839, 8.728]], "N": [[1.537, 2.708, 0.796], [8.385, 1.408, 6.623], [5.321, 0.545, 0.51], [7.853, 7.391, 3.802], [5.656, 6.672, 4.688], [7.125, 3.426, 7.277], [7.034, 5.812, 1.66], [5.767, 6.29, 7.14], [3.621, 6.007, 3.072], [8.565, 4.229, 0.362], [6.565, 2.498, 3.946], [4.317, 0.824, 2.835], [1.447, 1.092, 7.978], [2.078, 6.877, 1.195], [8.832, 2.967, 2.554], [2.227, 7.923, 7.917], [5.774, 7.874, 2.384], [4.969, 4.219, 4.991], [0.282, 5.826, 2.845], [3.972, 0.734, 7.444], [2.618, 8.213, 3.086], [6.394, 8.712, 7.038], [6.625, 7.636, 0.088], [4.27, 1.779, 5.085], [6.596, 2.702, 0.52], [4.025, 2.52, 0.494], [7.113, 4.911, 3.792], [3.087, 4.622, 1.097], [1.898, 1.504, 3.356], [2.717, 0.411, 0.866], [6.151, 0.087, 4.406], [5.154, 4.107, 2.056], [1.874, 0.55, 5.841], [8.85, 6.831, 0.475], [8.42, 0.783, 3.467]]}}, "run_times": ["melt and quenches on learned NEPs in LAMMPS, and an anneal on PET-MAD-S 1.6, 6 runs (126 to 130 atoms): 7,805 to 8,184 s each on 4 vCPUs (AMD EPYC).", "r²SCAN+rVV10 relaxation in VASP, 6 runs (126 to 130 atoms): 548 to 1,349 s each on 16 vCPUs (AMD EPYC, Intel Xeon).", "r²SCAN response to a field in VASP, 4 runs (126 to 130 atoms): 528 to 612 s each on 16 vCPUs (AMD EPYC).", "r²SCAN+rVV10 force constants in VASP, 4 runs (126 to 130 atoms): 523 to 632 s each on 16 vCPUs (Intel Xeon).", "r²SCAN+rVV10 elastic constants in VASP, 5 runs (126 to 130 atoms): 948 to 1,407 s each on 16 vCPUs (AMD EPYC).", "HSE06 levels in VASP, 4 runs (126 to 130 atoms): 67 to 88 s each on 16 vCPUs (AMD EPYC).", "r²SCAN optical spectrum in VASP, 4 runs (126 to 130 atoms): 243 to 470 s each on 16 vCPUs (AMD EPYC).", "r²SCAN+rVV10 elastic constants in VASP, with no result: 484 s on 16 vCPUs (AMD EPYC)."]}